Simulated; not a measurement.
{"formula": "BiSiTe3", "space_group": "R-3", "property": "point defect", "of": {"defect": "I on Te's site"}, "method": {"name": "r²SCAN+rVV10 supercell at one k-point, searched from several starting structures in PBEsol, corrected for its size, and set against HSE06's band edges", "program": "VASP 6.6.1, with our DFT code for the band edges and the permittivity, and pydefect 0.10.1 for the correction"}, "notes": ["Charges from +1 to −1 were calculated, in a supercell of 50 atoms whose images lie 11.1 Å apart. There, at one mean-value k-point, away from Γ, VASP relaxed eleven defect structures with PBEsol, and then, with r²SCAN+rVV10, the best at each charge that the defect held. A relaxation stops, often at its first step in the second functional, once it is predicted to gain under 4 meV more in the first or 8 meV in the second, and that gain is counted. One that runs out of steps may have up to 50 meV left. The size correction (after Kumagai and Oba) uses a static permittivity of 10 to 33 by axis.", "I₂ is taken as no richer than at 1000 K and 1 bar, and all else is at 0 K.", "The remaining notes are on the crystal's structure and ground state.", "The ground state's two gaps alone don't show whether spin–orbit coupling has inverted the bands.", "Without spin–orbit coupling, the gap in r²SCAN+rVV10 of a compound of Pb, Bi or Po can be far wider than the real one, as it is in PbTe and Bi₂Te₃.", "With spin–orbit coupling a gap in r²SCAN+rVV10 is usually too narrow, unless the bands are inverted, so it needn't be nearer the real one than the gap without."], "caution": "Some of these results are doubtful; see the notes after them.", "values": {"host_band_gap_eV": 1.24, "stable_charges": [1, 0, -1], "transition_levels": [{"charges": "+1/0", "above_valence_band_eV": 1.1, "below_conduction_band_eV": 0.14}, {"charges": "0/-1", "above_valence_band_eV": 1.16, "below_conduction_band_eV": 0.07}], "formation_energy_with_fermi_level_at_valence_band_top_eV": {"+1": 0.54, "0": 1.64, "-1": 2.81}, "formation_energy_with_fermi_level_in_mid_gap_eV": 1.16, "growth_for_these_energies": {"favours_the_defect": "most", "chemical_potentials_from_elements_at_0_K_eV": {"I": -1.06, "Te": -0.29}, "in_equilibrium_with": ["I₂ gas at 1000 K and 1 bar", "elemental Si", "solid Bi₂Te₃ from the Materials Project"]}, "unpaired_electrons": {"+1": 0, "0": 1, "-1": 0}}, "structure": {"cell": {"a": 7.302, "c": 21.84}, "sites": [["Bi", "6c", 0, 0, 0.1671], ["Si", "6c", 0, 0, 0.4471], ["Te", "18f", 0.002, 0.3272, 0.591]], "relaxed_in": "r²SCAN+rVV10", "starting_structure": "a calculated one from the Open Quantum Materials Database"}, "ground_state": {"method": "r²SCAN+rVV10", "program": "our DFT code", "energy_above_hull_meV_per_atom": 0, "magnetic_order": "none"}, "notes_on_the_results": {"notes": ["Aligned by the mean electrostatic potential, HSE06's valence-band top lies 0.16 eV below r²SCAN+rVV10's, and its conduction-band bottom 0.06 eV above r²SCAN+rVV10's, whose gap is 1.02 eV with the supercell's settings. These values leave out spin–orbit coupling, which narrows the ground state's gap by 0.73 eV. Unless it is said below, a deep level stays put while those edges move, so its depth changes by that edge's shift.", "At the level (+1/0) the electron is localised on a single Bi (one with 1 I and 5 Te neighbours), though it is at the point of spreading. Its energy is taken from the orbital that it fills, in the distorted cell with that orbital empty, since r²SCAN would spread it out, and moves with the conduction-band bottom from r²SCAN to HSE06.", "At a charge of +1, it has 1 Si at 2.57 Å, where Te had 1 Si at 2.52 Å. At a charge of −1, it has 2 Bi at 3.08 to 3.20 Å and 1 Si at 3.08 Å, where Te had 1 Si at 2.52 Å and 2 Bi at 3.16 Å, and lies 0.7 Å off the site, and 2 Si atoms have moved 0.8 Å off their sites. At a charge of 0 the defect has the localised electron. 45% of its orbital is on one Bi, with 16% on one Te and 8% on one I nearby. The Bi's 5 bonds to Te, of 3.00 to 3.18 Å, change by between −0.05 and +0.35 Å, and its bond to I, of 3.47 Å, lengthens by 0.20 Å. The Bi moves 0.19 Å relative to those neighbours.", "These further numbers aren't settled. The distortion that traps the electron costs 0.46 eV, so that its light would peak at 0.64 eV.", "The level (0/−1) lies so near the conduction-band bottom that the charge −1 may not be stable. The charge 0 is stable by only 0.03 eV, which is within this method's error, so it may not be stable at all. Only the nearest neighbours are listed, so longer bonds may be left out."], "on_the_method": {"known_error": "Twenty donors' levels were 0.15 eV from measured ones on average, but the seven deeper than 0.1 eV were 0.4 off and the worst 1.4; formation energies were 0.5 eV off for Schottky and Frenkel pairs, nearly all in halides, and a like calculation of neutral oxygen vacancies was 0.8 eV off."}}, "run_times": {"this_property": ["Our DFT code, r²SCAN single point, 2 runs (10 atoms): 7 s (32 k-points) and 12 s (5×5×5 k-mesh) on 4 vCPUs (AMD EPYC).", "Our DFT code, r²SCAN single point with band energies, 3 runs (10 atoms): from 7 s (32 k-points, bands at 4 k-points) to 21 s (32 k-points, bands at 51 k-points) on 4 vCPUs (AMD EPYC), summing to 38 s.", "Our DFT code, HSE06 single point with band energies (10 atoms, 4×4×4 k-mesh, bands at 2 k-points): 1.7 min on 16 vCPUs (AMD EPYC).", "Our DFT code, r²SCAN DFPT Γ-point phonons, permittivity and Born charges with their ground state (10 atoms, 81 k-points, further k-points of its own for the field's response): 97 s on 16 vCPUs (AMD EPYC).", "pydefect, finite-size charge corrections, 24 runs: 2 to 5 s each on 4 vCPUs (AMD EPYC), summing to 67 s.", "Its runs, timed or not, include those on the perfect crystal, and any on an element, but not those behind its hull of competing phases."]}}